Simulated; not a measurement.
{"formula": "Al2O3", "space_group": "Cmcm", "property": "orbital make-up of the electronic states", "method": {"name": "r²SCAN, with Löwdin's projections of the states", "program": "our DFT code", "known_error": "In our tests on 61 crystals, our DFT code and VASP agreed within 0.05 eV on a centre and 1 point on a share nine times in ten, but another choice of orbitals often changes a share by 10 to 60% of itself, and typically moves a centre by 0.1 eV, or by 0.3 for an early metal's d and 0.7 for a metal's p."}, "notes": ["Our DFT code projects the states on free atoms' orbitals, made orthogonal by Löwdin's method, and our own script averages over energy, so counts and shares are approximate.", "A shell's centre is the mean energy of the middle 80% of its filled states, over all its element's atoms, and its marks are the means around their 10% and 90% points. Its count includes its share of the bonds, so a formally empty shell has one too.", "What a shell has below the lowest energy that is counted, as in the 2s bands of N, O and F, is left out, so its count can be short.", "Energies are from the valence-band top, and states are counted down to −12 eV. A shell may have gaps between its marks, so its centre is a mean and needn't be a level. Weight in a distant band can pull a mark far out, and the centre too.", "The shares of the highest filled and the lowest empty state are means over any states that are degenerate with them. Those within 0.3 eV can differ, since a flatter band nearby can outweigh that state.", "The remaining notes are on the crystal's structure and ground state.", "The gap in r²SCAN is typically 20 to 30% too narrow, by our tests."], "caution": "Some of these results are doubtful; see the notes after them.", "structure": {"cell": {"a": 2.648, "b": 8.848, "c": 6.977}, "sites": [["Al", "4a", 0, 0, 0], ["Al", "4c", 0, 0.2456, 0.25], ["O", "4c", 0, 0.893, 0.25], ["O", "8f", 0, 0.3656, 0.5782]], "relaxed_in": "r²SCAN", "starting_structure": "a calculated one from the Open Quantum Materials Database"}, "values": {"filled_shells": {"Al 3p": {"electrons_per_atom": 0.7, "centre_eV": -4.87, "lower_mark_eV": -6.9, "upper_mark_eV": -2.5}, "O 2p": {"electrons_per_atom": 5.2, "centre_eV": -3.43, "lower_mark_eV": -6.6, "upper_mark_eV": -1.1}}, "shares_within_0.3_eV_of_the_valence_band_top_percent": {"O 2p": 98, "Al 3p": 1, "the rest": 1}, "shares_within_0.3_eV_of_the_conduction_band_bottom_percent": {"Al 3p": 5, "O 2p": 3, "the rest": 92}, "shares_of_the_highest_filled_state_percent": {"O 2p": 98, "Al 3p": 1, "the rest": 1}, "shares_of_the_lowest_empty_state_percent": {"Al 3p": 1, "O 2p": 1, "the rest": 98}}, "ground_state": {"method": "r²SCAN", "program": "our DFT code", "energy_above_hull_meV_per_atom": 294, "magnetic_order": "none"}, "notes_on_the_results": {"notes": ["The rest of the states lies in shells that aren't named, such as most elements' outer s, or in no orbital, as between the atoms. At the conduction-band bottom it is so large that the named shells are a poor description.", "The remaining notes are on the crystal's structure and ground state.", "The crystal lies 294 meV per atom above another structure of this formula, a measured one (COD 2300448) in space group R-3c."]}, "run_times": {"this_property": ["Our DFT code, r²SCAN single point with density of states (10 atoms, 400 k-points, 3,872-point k-mesh for the density of states): 11 s on 16 vCPUs (AMD EPYC)."]}}